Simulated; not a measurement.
{"formula": "ScNi8In3", "space_group": "P3m1", "property": "Bader charges", "method": {"name": "r²SCAN, with Bader's analysis of the density", "program": "our DFT code", "known_error": "In our tests on over 100 crystals, our DFT code's and VASP's mean charges of an element differed by 0.01 e in the median, and by about 0.3 e at most, in perchlorates, where our DFT code's match a calculation with all the electrons."}, "notes": ["Sites are numbered by element in the order of the structure's list, and are given only where an element's atoms differ by 0.05 e or more.", "A Bader charge is not an oxidation state: in a salt it's usually smaller, and in an alloy it also counts how the atoms share the space.", "Our own script averages the atoms' charges, and gives any maximum of the density on a bond between two like atoms of a non-metal or metalloid to those atoms.", "Electrons between the atoms, as in an electride, count as an atom's unless the density has a maximum there."], "caution": "The crystal's structure or ground state is in some doubt; see the notes after the results.", "structure": {"cell": {"a": 4.873, "c": 7.859}, "sites": [["Sc", "1a", 0, 0, 0], ["Ni", "1b", "1/3", "2/3", 0.0688], ["Ni", "1b", "1/3", "2/3", 0.5717], ["Ni", "3d", 0.166, 0.834, 0.3175], ["Ni", "3d", 0.5007, 0.4993, 0.8201], ["In", "1a", 0, 0, 0.6289], ["In", "1c", "2/3", "1/3", 0.129], ["In", "1c", "2/3", "1/3", 0.5057]], "relaxed_in": "r²SCAN", "starting_structure": "a calculated one from the Alexandria database"}, "values": {"mean_charges_e": {"Sc": 1.56, "Ni": -0.37, "In": 0.45}, "charges_of_unlike_sites_e": {"Ni1": -0.38, "Ni2": -0.25, "Ni3": -0.36, "Ni4": -0.41, "In1": 0.44, "In2": 0.37, "In3": 0.55}, "mean_basin_volumes_Å3": {"Sc": 10.3, "Ni": 12.8, "In": 16.3}}, "ground_state": {"method": "r²SCAN", "program": "our DFT code", "energy_above_hull_meV_per_atom": 72, "magnetic_order": "ferromagnetic"}, "notes_on_the_results": {"notes": ["The remaining notes are on the crystal's structure and ground state.", "DFT often gives a metal weak moments that the real one lacks, so this one's may not be real."]}, "run_times": {"this_property": ["Our DFT code, r²SCAN single point with Bader charges (12 atoms, 700 k-points, spin-polarised): 2.0 min on 16 vCPUs (Intel Xeon)."]}}